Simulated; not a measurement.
{"formula": "AlNbO4", "space_group": "C2/m", "property": "point defect", "of": {"defect": "Nb on Al's site"}, "method": {"name": "DD-RSH-CAM supercell at one k-point, with the atoms held where r²SCAN left them after a search in PBEsol, and corrected for its size", "program": "VASP 6.6.1, with our DFT code for the band gap and the permittivities, and pydefect 0.10.1 for the correction", "known_error": "This sort of defect wasn't checked systematically, but donors' levels deeper than 0.1 eV were 0.4 eV from measured ones on average, and anion vacancies' 0.2 eV."}, "notes": ["Charges from +2 to −2 were calculated, in a supercell of 96 atoms whose images lie 9.9 Å apart. There, at one mean-value k-point, away from Γ, VASP relaxed 18 defect structures with PBEsol, and then, with r²SCAN, the best at each charge that the defect held. A relaxation stops, often at its first step in the second functional, once it is predicted to gain under 4 meV more in the first or 8 meV in the second, and that gain is counted. One that runs out of steps may have up to 50 meV left. The size correction (after Kumagai and Oba) uses a static permittivity of 9.6 to 15.5 by axis.", "The remaining notes are on the crystal's structure and ground state.", "In a wide-gap oxide of Ti, V, Nb, Ta, Mo or W, the gap in r²SCAN is typically 0 to 15% below the measured edge of absorption, by our tests."], "caution": "Some of these results are doubtful; see the notes after them.", "structure": {"cell": {"a": 12.135, "b": 3.766, "c": 6.482, "beta": 107.77}, "sites": [["Al", "4i", 0.2021, 0, 0.3235], ["Nb", "4i", 0.1047, 0, 0.7369], ["O", "4i", 0.0572, 0, 0.3624], ["O", "4i", 0.1409, 0, 0.0265], ["O", "4i", 0.2631, 0, 0.6418], ["O", "4i", 0.3575, 0, 0.2964]], "relaxed_in": "r²SCAN", "starting_structure": "a calculated one from the Materials Project"}, "values": {"stable_charges": null, "transition_levels": null}, "ground_state": {"method": "r²SCAN", "program": "our DFT code", "energy_above_hull_meV_per_atom": 0, "magnetic_order": "none"}, "notes_on_the_results": {"notes": ["VASP then ran DD-RSH-CAM on five of the defect's structures and on the perfect cell, with the atoms held. Those are the states that were stable in r²SCAN or might become so, and the hybrid hasn't tested any other charge. The valence-band top is the perfect cell's highest level, moved by r²SCAN's step from its k-point to the true top, and the gap of 6.6 eV is DD-RSH-CAM's by our DFT code. DD-RSH-CAM's share of exact exchange falls from 100% at short range to 26% at long range, which is the inverse of the crystal's electronic permittivity, and is half way between at 0.3 Å. Where a band edge is made of d levels whose shell isn't full, DD-RSH-CAM's gap can be far too wide: by 1 to 3 eV in the monoxides from MnO to NiO (Liu et al., 2020, J. Phys.: Condens. Matter 32, 015502). In our tests it is 0.7 eV too wide in TiO₂, whose shell is empty, and in LiCoO₂, whose cobalt has no moment, it is 6.5 eV where HSE06 gives 4.2.", "Its levels in DD-RSH-CAM aren't settled, since at a charge of −2 a carrier has a wide orbital, which in so small a cell gains up to 0.4 eV too much by exchange with itself.", "Counting from the valence-band top, the study from r²SCAN's energies, in HSE06's gap of 5.1 eV, has (+2/+1) at 3.65 eV; (+1/−1) at 4.32 eV. That puts (+2/+1) 1.46 eV and (+1/−1) 0.80 eV below HSE06's conduction-band bottom.", "These further numbers aren't settled. By DD-RSH-CAM's own states, at +2, +1, 0, −1 and −2, (+2/+1) lies 2.19 eV below the conduction-band bottom, (+1/−1) lies 1.21 eV below the conduction-band bottom and (−1/−2) lies 0.02 eV below the conduction-band bottom. The energy of so spread an electron depends on the cell. At its one k-point, the perfect crystal's lowest empty level lies 0.00 eV above the conduction-band bottom, and the electron gains up to 0.44 eV by exchange with itself."]}, "run_times": {"this_property": ["Our DFT code, r²SCAN DFPT permittivity and Born charges with their ground state (12 atoms, 72 k-points, further k-points of its own for the field's response): 9 s on 16 vCPUs (AMD EPYC).", "Our DFT code, RPA@r²SCAN dielectric matrix at one q-point with its ground state (12 atoms, 6 k-points, 1,266 empty bands, 150 eV screening cutoff): 16 s on 16 vCPUs (AMD EPYC).", "Our DFT code, DD-RSH-CAM single point (12 atoms, 36 k-points): 15 s on 16 vCPUs (AMD EPYC).", "Our DFT code, DD-RSH-CAM's screened stand-in single point with band energies (12 atoms, 36 k-points, bands at 6 k-points): 38 s on 16 vCPUs (AMD EPYC).", "Our DFT code, r²SCAN single point (12 atoms, 72 k-points): 6 s on 4 vCPUs (AMD EPYC).", "Our DFT code, HSE06 single point with band energies (12 atoms, 36 k-points, bands at 6 k-points): 28 s on 16 vCPUs (AMD EPYC).", "Our DFT code, r²SCAN single point with band energies (12 atoms, 128 k-points, bands at 4 k-points): 8 s on 4 vCPUs (AMD EPYC).", "Our DFT code, r²SCAN DFPT Γ-point phonons, permittivity and Born charges with their ground state (12 atoms, 72 k-points, further k-points of its own for the field's response): 14 s on 16 vCPUs (AMD EPYC).", "pydefect, finite-size charge corrections, 20 runs: 2 to 4 s each on 4 vCPUs, summing to 49 s.", "Its runs, timed or not, include those on the perfect crystal, and the semilocal search for the defect's structures."]}}